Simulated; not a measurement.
{"formula": "BaFe4O7", "space_group": "P6_3/m", "property": "band gap and magnetic moments under pressure", "method": {"name": "r²SCAN+U (U = 2.5 eV on Fe), from cells of slightly less and more volume with the shape and atoms relaxed, at 0 K", "program": "dft", "known_error": "In our tests of r²SCAN on nine mostly stiff crystals without moments, the gap's dE/d ln V was on average 1.0 eV from the measured one and its dE/dP 7 meV per GPa, though a soft crystal's error per GPa can be many times that, and those tests say nothing of a magnet's slopes."}, "notes": ["The remaining notes are on the crystal's structure and ground state.", "In our tests on oxides, the gap in r²SCAN with a U missed measured ones by 0.5 eV on average, and was about as often too wide as too narrow.", "r²SCAN+U can choose the wrong magnetic order, or give one to a crystal that really has none."], "caution": "Some of these results are doubtful; see the notes after them.", "values": {"gap_slope_with_pressure_meV_per_GPa": -4.2, "gap_slope_with_log_volume_eV": 0.56, "least_direct_gap_slope_with_log_volume_eV": 0.28, "log_moment_slope_with_log_volume": 0.12, "hydrostatic_bulk_modulus_GPa": 133}, "structure": {"cell": {"a": 5.163, "c": 13.835}, "sites": [["Ba", "2c", "1/3", "2/3", 0.25], ["Fe", "4e", 0, 0, 0.1156], ["Fe", "4f", "1/3", "2/3", 0.5083], ["O", "2a", 0, 0, 0.25], ["O", "12i", 0.0093, 0.3556, 0.0818]], "relaxed_in": "r²SCAN+U (U = 2.5 eV on Fe)", "starting_structure": "a measured one from the Crystallography Open Database"}, "ground_state": {"method": "r²SCAN+U", "program": "dft", "energy_above_hull_meV_per_atom": 0, "band_gap_eV": 2.33, "magnetic_order": "antiferromagnetic"}, "notes_on_the_results": {"notes": ["With 2% less and more volume (steps of 0.02 in ln V), and the shape and atoms relaxed, in the same magnetic order, the pressure changes by +2.77 and −2.56 GPa, which is a bulk modulus of 133 GPa. Each 1% of volume changes a by 0.31% and c by 0.37%.", "The r²SCAN+U gap changes by −13 meV when squeezed and by +10 meV when stretched, so dE/d ln V is 0.56 eV and dE/dP is −4.2 meV per GPa.", "The least direct gap changes by −8 meV when squeezed and by +4 meV when stretched, so its dE/d ln V is 0.28 eV and its dE/dP is −2.1 meV per GPa. The two sides differ, so that slope is rough.", "The integral of the spin density's size, which is 1.44 μB per atom, changes by −0.24% when squeezed and by +0.23% when stretched, so d ln m/d ln V is 0.12.", "A slope of under 1 eV in the volume is within the method's error, so even its sign is unsure."]}, "run_times": {"this_property": ["r²SCAN+U relaxation in a fixed cell, 5 runs (24 atoms, 147 k-points, spin-polarised): from 21 s (1 step) to 52 s (4 steps) on 16 vCPUs (AMD EPYC), summing to 2.5 min.", "r²SCAN+U single point with band energies, 3 runs (24 atoms, 147 k-points, bands at 43 k-points, spin-polarised): 23 to 33 s each on 16 vCPUs (AMD EPYC), summing to 86 s.", "Together these used 63 vCPU-minutes."]}}